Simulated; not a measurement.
{"formula": "BaAg2GeSeS3", "space_group": "P1", "property": "surface energy and band edges", "of": {"face": "(0 1 0)", "terminations": ["half a plane of Ba, with S at 0.78 Å beneath it as cut", "half a plane of Ba, with Se at 0.82 Å beneath it as cut"]}, "method": {"name": "r²SCAN+rVV10 on a slab", "program": "dft"}, "notes": ["The cut leaves half of one plane on each side, and a face that ends in a whole plane can have very different values.", "The cut breaks 8.3 Ba–S (3.28 to 3.35 Å), 2.8 Ag–S (2.82 Å), 2.8 Ag–Se (2.88 Å) and 2.8 Ba–Se (3.32 Å) bonds per nm², for the two new faces together.", "The slab's two sides differ, so its energy and stress are their means, and any pair of numbers is in the order of the terminations.", "The slab is bare and stoichiometric. A learned potential (PET-OMat) chose its cut.", "The remaining notes are on the crystal's structure and ground state.", "r²SCAN+rVV10 puts Cu's and Ag's filled d levels too high, so such a compound's gap is typically 0.6 to 1.1 eV too narrow, and can close."], "caution": "Some of these results are doubtful; see the notes after them.", "structure": {"cell": {"a": 6.277, "b": 6.322, "c": 6.339, "alpha": 112.53, "beta": 114.52, "gamma": 100.87}, "sites": [["Ag", "1a", 0, 0, 0], ["Ag", "1a", 0.4023, 0.3737, 0.0019], ["Ba", "1a", 0.2057, 0.6828, 0.5144], ["Ge", "1a", 0.6871, 0.1674, 0.4903], ["Se", "1a", 0.0421, 0.5291, 0.8887], ["S", "1a", 0.3405, 0.1977, 0.4896], ["S", "1a", 0.669, 0.1493, 0.1257], ["S", "1a", 0.7282, 0.8301, 0.5014]], "relaxed_in": "r²SCAN+rVV10", "starting_structure": "a calculated one from the Open Quantum Materials Database", "slab": {"atoms": 64, "thickness_A": 21.3, "surface_cell": {"a": 6.82, "b": 10.61, "gamma": 90.6}}}, "values": {"mean_surface_energy_J_per_m2": null, "ionisation_energy_eV": null, "electron_affinity_eV": null}, "ground_state": {"method": "r²SCAN+rVV10", "program": "dft", "energy_above_hull_meV_per_atom": 2, "magnetic_order": "none"}, "notes_on_the_results": {"notes": ["As cut, the slab has an electric field inside, from a polar cut or from charge that passes between its sides, and it wasn't relaxed. Another termination of this face needn't have one. Such a field tilts a slab's levels, and makes its energy depend on its thickness. So its figures are unreliable, and none is given as a value."], "on_the_method": {"known_error": "None applies, since it gives no value."}}, "run_times": {"this_property": ["The learned potential PET-OMat, first guess at the structure, which DFT may not use (8 atoms): 9 s on 4 vCPUs (AMD EPYC).", "The learned potential PET-OMat, screening and relaxations of candidate slabs, 5 runs (at most 128 atoms): from 63 s (1 face) to 3.8 min (13 faces) on 16 vCPUs (AMD EPYC), summing to 8.8 min.", "r²SCAN+rVV10 single point, 19 runs: from 10 s (8 atoms, 180 k-points) to 79 s (64 atoms, 15 k-points, cell with vacuum) on 16 vCPUs (AMD EPYC), summing to 11 min.", "r²SCAN+rVV10 relaxation in a fixed cell, 6 runs (cell with vacuum): from 39 s (24 atoms, 16 k-points, 6 steps) to 1.9 min (64 atoms, 12 k-points, 6 steps) on 16 vCPUs (AMD EPYC), summing to 7.0 min.", "r²SCAN+rVV10 single point with band energies, 3 runs (cell with vacuum): from 66 s (40 atoms, 20 k-points, bands at 20 k-points) to 2.5 min (64 atoms, 15 k-points, bands at 17 k-points) on 16 vCPUs (AMD EPYC), summing to 5.5 min.", "r²SCAN+rVV10 single point with band energies, 2 runs (8 atoms, bands at 1 k-point): 17 s (5×5×5 k-mesh) and 28 s (100 k-points) on 4 vCPUs.", "HSE06 single point with band energies (8 atoms, 100 k-points, bands at 2 k-points): 45 s on 16 vCPUs (AMD EPYC).", "HSE06 single point, 3 runs (cell with vacuum): from 70 s (24 atoms, 9 k-points) to 3.4 min (48 atoms, 6 k-points) on 16 vCPUs (AMD EPYC), summing to 6.0 min.", "Together these used 11 vCPU-hours.", "These runs were for 5 cuts of its faces together."]}}